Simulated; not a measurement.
{"formula": "PtCuAu", "space_group": "Cmcm", "property": "optical response and colour of a metal", "method": {"name": "r²SCAN", "program": "dft", "known_error": "In our tests on 21 metals, its reflectance near 633 nm missed the measured one by 4 percentage points in the median, but by 19 to 28 in copper, TiN and AuAl₂, and in an earlier test by 38 in VN."}, "notes": ["The spectrum is that of independent particles, without local fields or spin–orbit coupling. The free electrons' damping isn't calculated, but taken as 0.1 eV. The transitions between bands are smeared by 0.1 eV, and their lifetimes, which would smooth peaks and dips, are left out.", "A reflectance is a flat surface's at normal incidence, and the colour is that of its mirror reflection in daylight. They and ε are means over polarisations. The film is free-standing and has that mean ε, and the sunlight is AM1.5G. The sphere is far smaller than the wavelength, and a value for a range is a mean over photon energy.", "r²SCAN puts the filled d bands of Cu and Au too high, so any transitions from them begin too low, in a true metal by some tenths of an eV.", "The lowest plasmon is taken as the first energy at which ε₁ rises through zero with an ε₂ under 2, or under 5 if that zero is sharp. The strongest peak of energy loss can lie far higher. Over 8 eV ε₁ often grazes zero, so the plasmon can be many eV wide, and another zero could have counted. Its energy hasn't been tested against measurement."], "structure": {"cell": {"a": 3.754, "b": 11.889, "c": 4}, "sites": [["Pt", "4c", 0, 0.2467, 0.25], ["Cu", "4c", 0, 0.589, 0.25], ["Au", "4c", 0, 0.9208, 0.25]], "relaxed_in": "r²SCAN", "starting_structure": "a calculated one from the Alexandria database"}, "values": {"unscreened_plasma_energy_of_free_electrons_eV": 6.5, "least_unscreened_plasma_energy_over_polarisations_eV": 6.16, "polarisation_of_plasmon_and_onset": "along c", "lowest_plasmon_eV": 22.44, "interband_onset_eV": null, "reflectance_percent": {"450 nm": 56, "550 nm": 65, "633 nm": 65, "650 nm": 65}, "permittivity_at_633_nm": {"ε1": -9.8, "ε2": 19}, "interband_ε2": {"0.5 eV": 58, "0.75 eV": 27, "1 eV": 28, "1.25 eV": 26, "1.5 eV": 22, "2 eV": 19, "3 eV": 10, "5 eV": 5.6}, "plasmonic_quality_−ε1/ε2_at_633_nm": 0.51, "colour_CIELAB": {"L*": 84, "a*": -2, "b*": 7, "C*": 8}, "sunlight_absorbed_by_an_opaque_piece_percent": 31, "daylight_through_a_10_nm_film_percent": 25, "width_of_hyperbolic_range_eV": 0.0, "absorption_of_a_small_sphere_in_water_um2_per_um3": {"400 to 700 nm": 20, "700 to 1350 nm": 4.4}, "mean_interband_ε2_from_800_to_2500_nm": 29}, "ground_state": {"method": "r²SCAN", "program": "dft", "energy_above_hull_meV_per_atom": 63, "magnetic_order": "none"}, "notes_on_the_results": {"notes": ["The free electrons' plasma energy is 6.50 eV (6.5 along a, 6.2 along b and 6.9 along c). The plasmon is given for light polarised along c, where the crystal conducts best. That polarisation's ε₁ first rises through zero at 5.74 eV, but with an ε₂ of 4.7 that is too damped to count as a plasmon. With such a loss a zero counts only if its width is under a fifth of its energy, and this one's width is 5.05 eV. The lowest zero that is sharp, or has little loss, is the plasmon at 22.44 eV.", "For light polarised along c, the ε₂ of the transitions between bands is already over 1 at 0.3 eV, the lowest energy that is looked at, so no onset is given. A clear window, in which it stays under 1 just above the plasmon, is looked for only where the plasmon lies under 5 eV.", "At 633 nm, depending on the polarisation, it reflects 64% along a, 63% along b and 66% along c, a contrast of 3 points.", "The absorption of a small sphere of it in water has no strong, clear peak between 0.5 and 5 eV, but rises to 75 μm² per μm³ by 5 eV. The sphere's plasmon needs ε₁ near −3.5 and a small ε₂.", "From 5.43 eV to 5.96 eV, ε₁ is negative for one polarisation and positive for another, and that is the widest of several such stretches. But to count as hyperbolic it has to be larger in size than ε₂ in both, and no such range is 0.05 eV wide. Within that stretch it comes nearest at 5.69 eV, where ε is 0.34 + 5.1i along a, −0.32 + 4.6i along b and −0.10 + 4.7i along c."]}, "run_times": {"this_property": ["r²SCAN single point with independent-particle optics (6 atoms, 672 k-points, 336-point k-mesh for the optics, 96 bands, k·p interpolation between the k-points): 1.8 min on 4 vCPUs (Intel Xeon)."]}}